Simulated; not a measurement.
{"formula": "Ag2CdSiS4", "space_group": "Pmn2_1", "property": "self-trapping of a carrier as a small polaron", "of": {"carrier": "electron"}, "method": {"name": "r²SCAN supercell at one k-point, searched from several distortions in PBEsol, with the carrier's self-interaction avoided by taking its energy from an orbital of the distorted, neutral cell and its forces from a run with a twentieth of it, and corrected for the cell's size", "program": "VASP 6.6.1, with our DFT code for the permittivities, and pydefect 0.10.1 for the correction", "known_error": "In 34 cases in oxides and halides, of which only three were free holes, it agreed with measurement on whether a carrier traps itself."}, "notes": ["A starting distortion around a single atom was calculated for Cd and Ag, and for no other element.", "Only a few of the crystal's bonds and sites were distorted, so a trap elsewhere isn't ruled out.", "The remaining notes are on the crystal's structure and ground state.", "r²SCAN puts Cu's and Ag's filled d levels too high, so such a compound's gap is typically 0.6 to 1.1 eV too narrow, and can close."], "values": {"trapping_energy_eV": 0.0}, "structure": {"cell": {"a": 7.649, "b": 7.043, "c": 6.607}, "sites": [["Ag", "4b", 0.2397, 0.1732, 0], ["Cd", "2a", 0, 0.3631, 0.4813], ["Si", "2a", 0, 0.6766, 0.9833], ["S", "2a", 0, 0.3945, 0.8677], ["S", "2a", 0, 0.6814, 0.3056], ["S", "4b", 0.2263, 0.828, 0.8799]], "relaxed_in": "r²SCAN", "starting_structure": "a calculated one from the Materials Cloud three-dimensional crystals database, as copied in the data set Massive Atomic Diversity"}, "ground_state": {"method": "r²SCAN", "program": "our DFT code", "energy_above_hull_meV_per_atom": 0, "magnetic_order": "none"}, "notes_on_the_results": {"notes": ["The supercell has 48 atoms, and its images lie 9.7 Å apart. In that cell, at one mean-value k-point, away from Γ, VASP relaxed two starting distortions with PBEsol, in which none bound the electron, and then the likeliest of them with r²SCAN. In r²SCAN, at that k-point, the undistorted cell's lowest empty orbital is 52% on S, 21% on Cd, 20% on Ag and 7% on Si, counting only what lies within spheres about the atoms, which would miss much of it if it is s-like.", "No self-trapped electron was found. Held on a single Cd (one with 4 S neighbours), it costs 0.82 eV more than a free electron at the conduction-band bottom, and is on the verge of spreading out. So the trapping energy is given as 0. A large polaron, wider than the cell, isn't ruled out."]}, "run_times": {"this_property": ["Our DFT code, r²SCAN single point (16 atoms, 36 k-points): 16 s on 4 vCPUs (AMD EPYC).", "Our DFT code, r²SCAN DFPT Γ-point phonons, permittivity and Born charges with their ground state (16 atoms, 48 k-points, further k-points of its own for the field's response): 98 s on 16 vCPUs (AMD EPYC).", "pydefect, finite-size charge corrections: 2 s on 4 vCPUs (Intel Xeon)."]}}